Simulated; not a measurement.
{"formula": "LiGeSe2", "space_group": "P-1", "property": "doping limits", "method": {"name": "r²SCAN supercells of the charged native defects, at one k-point, corrected for their size, and set against HSE06's band edges", "program": "VASP 6.6.1, with our DFT code for the band edges and the permittivity, and pydefect 0.10.1 for the correction", "known_error": "Where two crystals' limits differed by 0.75 eV or more, the one with the lower value had reached the higher measured carrier density in 26 of 26 p-type pairs, mostly against three oxides, and 36 of 47 n-type ones, and in wide gaps the limits can be too hopeful by 0.7 eV or more."}, "notes": ["A limit is the Fermi level at which the first of these native defects costs nothing, and says nothing of whether a dopant dissolves or is shallow.", "The remaining notes are on the crystal's structure and ground state.", "The gap in r²SCAN is typically 20 to 30% too narrow, by our tests."], "values": {"host_band_gap_eV": 2.06, "p_type_limit_above_valence_band_eV": null, "n_type_limit_below_conduction_band_eV": 0.42, "growth_for_these_limits": "the best for each doping", "are_only_lower_bounds": true}, "structure": {"cell": {"a": 6.873, "b": 8.739, "c": 10.722, "alpha": 74.21, "beta": 76.09, "gamma": 68.93}, "sites": [["Li", "1a", 0, 0, 0], ["Li", "1f", 0.5, 0, 0.5], ["Li", "2i", 0.0093, 0.3525, 0.6913], ["Li", "2i", 0.4697, 0.3136, 0.176], ["Ge", "2i", 0.0405, 0.0275, 0.2948], ["Ge", "2i", 0.0521, 0.742, 0.5962], ["Ge", "2i", 0.0674, 0.616, 0.947], ["Se", "2i", 0.231, 0.3289, 0.4197], ["Se", "2i", 0.2391, 0.1417, 0.0957], ["Se", "2i", 0.2438, 0.0181, 0.7482], ["Se", "2i", 0.2605, 0.6643, 0.0712], ["Se", "2i", 0.2735, 0.5305, 0.7441], ["Se", "2i", 0.2945, 0.7849, 0.3965]], "relaxed_in": "r²SCAN", "starting_structure": "a measured one from the Crystallography Open Database"}, "ground_state": {"method": "r²SCAN", "program": "our DFT code", "energy_above_hull_meV_per_atom": 0, "magnetic_order": "none"}, "notes_on_the_results": {"notes": ["The limits are from vacancies of Li, Ge and Se; the vacancy of a whole Ge₂ group; interstitial Li, Ge and Se; the antisites Li on Ge, Li on Se, Ge on Li, Ge on Se, Se on Li and Se on Ge. Of the sites of Li and Se, only three each were calculated. Net charges are in brackets, with any spin. The elements' usual charges are no guide here, so each is taken with its electrons paired at growing charges of both signs, up to one that is too great for it, and beyond 4 only as far as its ions' full charges lead. One that involves only Li keeps its usual charge, though. Unpaired electrons are tried where one of those states has a level for them. A listed state needn't be the defect's stable one anywhere in the gap, and at a high charge may include carriers that the host traps beside it. A defect that rebuilds its bonds in a way that wasn't calculated may cost less, which would make a limit too hopeful. No group was calculated as an interstitial. The supercell has 72 atoms, and its images lie 11.8 Å apart. There, at one mean-value k-point, away from Γ, VASP relaxed 277 defect structures with PBEsol, and then, with r²SCAN, each defect's best at each charge that it held. A relaxation stops, often at its first step in the second functional, once it is predicted to gain under 4 meV more in the first or 8 meV in the second, and that gain is counted. One that runs out of steps may have up to 50 meV left. The size correction (after Kumagai and Oba) uses a static permittivity of 11 to 22 by axis.", "Aligned by the mean electrostatic potential, HSE06's valence-band top lies 0.30 eV below r²SCAN's, and its conduction-band bottom 0.20 eV above r²SCAN's, whose gap is 1.56 eV with the supercell's settings. The chemical potentials are bounded by the crystal's competing phases, calculated in our DFT code with r²SCAN at 0 K. Any lower form of its own formula is ignored.", "p-type limit: not settled, since the whole cell rearranged around one form of Ge on Se (4+), which might pin first. The structures that did settle put it at 0.64 eV or more, counted from the valence-band top into the gap. With the Fermi level at that value, Ge on Li (+) costs nothing. This is with chemical potentials, counted from the elements at 0 K, of −2.01 eV for Li, −0.05 eV for Ge and −0.45 eV for Se, in equilibrium with solid GeSe₂ from the Materials Project and solid Li₄GeSe₄ (structure by analogy). The limit depends on how stable solid Li₄GeSe₄ really is, for which only a predicted structure was used.", "In that growth, with the Fermi level at the valence-band top, the formation energies, in the order in which the donors would pin it, are −0.64 eV for Ge on Li (+), −0.54 eV for interstitial Li (+), −0.96 eV for Ge on Li (2+, spin 1/2), −0.83 eV for Ge on Se (2+), −1.17 eV for Ge on Li (3+), −0.35 eV for the Se vacancy (2+), −0.35 eV for Li on Se (3+), −0.40 eV for interstitial Ge (4+), −0.29 eV for interstitial Ge (3+, spin 1/2), −0.16 eV for interstitial Ge (2+), 0.11 eV for interstitial Se (4+), 0.10 eV for interstitial Se (2+), 0.05 eV for Li on Se (+), 0.40 eV for Ge on Se (4+), 0.36 eV for Se on Li (3+), 0.36 eV for Ge on Se (3+, spin 1/2), 0.30 eV for the Ge vacancy (2+), 0.31 eV for Se on Li (2+, spin 1/2), 0.67 eV for Li on Ge (3+), 0.65 eV for Li on Se (2+, spin 1/2), 0.38 eV for Se on Li (+), 1.11 eV for Se on Ge (2+), 2.26 eV for the Ge₂ vacancy (4+), 1.80 eV for the Ge₂ vacancy (3+, spin 1/2), 0.68 eV for Li on Ge (+), 1.57 eV for the Ge₂ vacancy (2+), 0.83 eV for the Se vacancy (+, spin 1/2), 0.83 eV for the Ge vacancy (+, spin 1/2), 0.95 eV for interstitial Se (+, spin 1/2), 1.01 eV for interstitial Ge (+, spin 1/2), 1.95 eV for Se on Ge (+, spin 1/2) and 2.47 eV for the Ge₂ vacancy (+, spin 1/2). Where a defect costs more at a greater charge, by these energies it never takes that charge with the Fermi level in the gap. For the Ge vacancy (4+), Ge on Se (6+) and Se on Ge (4+) there is only a rough estimate from PBEsol, by which each would pin the Fermi level later. Ge on Li (+) has 6 Se at 2.80 to 2.83 Å and 4 Ge at 3.35 to 3.41 Å, where Li had 6 Se at 2.81 to 2.87 Å and 4 Ge at 3.32 to 3.41 Å.", "n-type limit: 0.42 eV, counted from the conduction-band bottom into the gap. With the Fermi level there, the Li vacancy (−) costs nothing. This is in the growth that favours n-type doping most, with chemical potentials, counted from the elements at 0 K, of −1.99 eV for Li, 0.00 eV for Ge and −0.49 eV for Se, in equilibrium with elemental Ge and solid Li₄GeSe₄ (structure by analogy). The limit depends on how stable solid Li₄GeSe₄ really is, for which only a predicted structure was used.", "In that growth, with the Fermi level at the conduction-band bottom, the formation energies, in the order in which the acceptors would pin it, are −0.42 eV for the Li vacancy (−), −0.32 eV for the Ge vacancy (2−), −0.21 eV for the Se vacancy (2−), 0.11 eV for Li on Ge (3−), 0.11 eV for the Ge vacancy (3−, spin 1/2), 0.15 eV for the Ge vacancy (4−), 0.26 eV for Ge on Se (2−), 0.58 eV for Se on Ge (4−), 1.34 eV for the Ge₂ vacancy (6−), 0.47 eV for Li on Ge (2−, spin 1/2), 0.25 eV for Li on Ge (−), 0.79 eV for Se on Li (3−), 1.00 eV for Se on Ge (3−, spin 1/2), 0.69 eV for Se on Ge (2−), 1.08 eV for Ge on Li (3−), 1.57 eV for interstitial Ge (4−), 1.58 eV for the Ge₂ vacancy (4−), 0.82 eV for interstitial Ge (2−), 1.73 eV for Ge on Se (4−), 2.21 eV for the Ge₂ vacancy (5−, spin 1/2), 0.45 eV for the Se vacancy (−, spin 1/2), 1.56 eV for Ge on Se (3−, spin 1/2), 1.59 eV for the Ge₂ vacancy (3−, spin 1/2), 1.68 eV for interstitial Ge (3−, spin 1/2), 0.64 eV for Li on Se (−), 1.96 eV for interstitial Se (3−, spin 1/2), 0.70 eV for Ge on Se (−, spin 1/2), 1.41 eV for Se on Li (2−, spin 1/2), 1.44 eV for interstitial Se (2−), 1.54 eV for the Ge₂ vacancy (2−), 0.85 eV for Ge on Li (−), 1.05 eV for Se on Li (−), 1.32 eV for Se on Ge (−, spin 1/2), 1.39 eV for interstitial Ge (−, spin 1/2), 2.04 eV for interstitial Se (−, spin 1/2) and 2.51 eV for the Ge₂ vacancy (−, spin 1/2). Where a defect costs more at a greater charge, by these energies it never takes that charge with the Fermi level in the gap. For the Se vacancy (4−), the Ge₂ vacancy (8−), interstitial Se (4−), Li on Se (3−), a lower form of Ge on Li (3−), a lower form of Ge on Se (4−) and Se on Ge (6−) there is only a rough estimate from PBEsol, by which each would pin the Fermi level later. Around the Li vacancy (−), its 6 nearest Se (at first 2.83 to 3.25 Å away) move about 0.15 Å outwards.", "The Se vacancy (4+) and the Se vacancy (3+) are left out, since each doesn't hold that charge here, and takes electrons from the valence band or from distant atoms. Ge on Li (2−) is left out, since it doesn't hold that charge here, and gives electrons to the conduction band or to distant atoms. The Ge vacancy (−) is left out, since it gave no energy, so a limit may in truth lie deeper in the gap. Whether a defect holds a charge was tested only in PBEsol or r²SCAN, so a state that is left out might be held with the Fermi level between r²SCAN's band edge and HSE06's. A hole or an electron in a wide orbital that is made of a band's own states is taken to move with that band's edge from r²SCAN to HSE06. The formation energies above include that change, which is 0.30 eV for the Ge₂ vacancy (5−, spin 1/2), 0.20 eV for interstitial Se (3−, spin 1/2), 0.20 eV for Se on Li (2−, spin 1/2) and 0.20 eV for Se on Ge (3−, spin 1/2)."]}, "run_times": {"this_property": ["Our DFT code, r²SCAN single point (24 atoms, 18 k-points): 18 s on 4 vCPUs (AMD EPYC).", "Our DFT code, HSE06 single point with band energies (24 atoms, 18 k-points, bands at 4 k-points): 3.5 min on 32 vCPUs (AMD EPYC).", "Our DFT code, r²SCAN single point with band energies (24 atoms, 48 k-points, bands at 4 k-points): 17 s on 16 vCPUs (AMD EPYC).", "Our DFT code, r²SCAN DFPT Γ-point phonons, permittivity and Born charges with their ground state (24 atoms, 30 k-points, further k-points of its own for the field's response): 5.2 min on 16 vCPUs (AMD EPYC).", "Our DFT code, r²SCAN DFPT Γ-point phonons with their ground state (24 atoms, 120 k-points): 8.8 min on 16 vCPUs (AMD EPYC).", "pydefect, finite-size charge corrections, 347 runs: 2 to 4 s each on 4 vCPUs, summing to 17 min.", "Its runs, timed or not, include those on the perfect crystal, and any on an element, but not those behind its hull of competing phases."]}}